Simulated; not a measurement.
{"formula": "Sr3Al3NbSi2O14", "space_group": "P321", "property": "surface energy and band edges", "of": {"face": "(0 0 0 1)", "terminations": ["3 O, with Sr3Nb at 1.19 Å beneath it as cut", "O, with 3 O at 0.66 Å beneath it as cut"]}, "method": {"name": "r²SCAN on a slab", "program": "dft"}, "notes": ["The cut isn't flat, but goes round some atoms.", "The cut breaks 15.3 Sr–O (2.57 to 2.91 Å) and 5.1 Al–O (1.76 Å) bonds per nm², for the two new faces together.", "The slab's two sides differ, so its energy and stress are their means, and any pair of numbers is in the order of the terminations.", "The slab is bare and stoichiometric. A learned potential (PET-OMat) chose its cut and starting positions, from which r²SCAN relaxed it, with its middle held.", "The remaining notes are on the crystal's structure and ground state.", "In a wide-gap oxide of Ti, V, Nb, Ta, Mo or W, the gap in r²SCAN is typically 0 to 15% below the measured edge of absorption, by our tests."], "caution": "Some of these results are doubtful; see the notes after them.", "structure": {"cell": {"a": 8.229, "c": 5.009}, "sites": [["Sr", "3e", 0.426, 0, 0], ["Al", "3f", 0.7421, 0, 0.5], ["Nb", "1a", 0, 0, 0], ["Si", "2d", "1/3", "2/3", 0.4708], ["O", "2d", "1/3", "2/3", 0.7897], ["O", "6g", 0.1026, 0.2231, 0.7632], ["O", "6g", 0.1649, 0.6938, 0.3412]], "relaxed_in": "r²SCAN", "starting_structure": "a calculated one from the Materials Cloud three-dimensional crystals database, as copied in the data set Massive Atomic Diversity", "slab": {"atoms": 92, "thickness_A": 20.0, "surface_cell": {"a": 8.23, "b": 8.23, "gamma": 120.0}}}, "values": {"mean_surface_energy_J_per_m2": null, "ionisation_energy_eV": null, "electron_affinity_eV": null}, "ground_state": {"method": "r²SCAN", "program": "dft", "energy_above_hull_meV_per_atom": 0, "magnetic_order": "none"}, "notes_on_the_results": {"notes": ["More than 3.5 Å below the face, neighbouring atoms move 0.5 Å against each other as the slab relaxes, so it may no longer be a piece of this crystal. So its figures are unreliable, and none is given as a value."], "on_the_method": {"known_error": "None applies, since it gives no value."}}, "run_times": {"this_property": ["The learned potential PET-OMat, first guess at the structure, which DFT may not use (23 atoms): 7 s on 4 vCPUs (AMD EPYC).", "The learned potential PET-OMat, screening and relaxations of candidate slabs, 3 runs (at most 128 atoms): from 2.6 min (1 face) to 15 min (13 faces) on 16 vCPUs (AMD EPYC), summing to 21 min.", "r²SCAN relaxation in a fixed cell, 7 runs (cell with vacuum): from 40 s (46 atoms, 8 k-points, 6 steps) to 3.9 min (115 atoms, 24 k-points, 6 steps) on 16 vCPUs (AMD EPYC), summing to 11 min.", "r²SCAN single point, 13 runs: from 21 s (46 atoms, 12 k-points, cell with vacuum) to 4.5 min (115 atoms, 44 k-points, cell with vacuum) on 16 vCPUs (AMD EPYC), summing to 18 min.", "r²SCAN single point, 5 runs: from 11 s (23 atoms, 45 k-points) to 31 s (46 atoms, 6 k-points, cell with vacuum) on 4 vCPUs (AMD EPYC), summing to 1.8 min.", "r²SCAN single point with band energies, 3 runs (cell with vacuum): from 81 s (69 atoms, 12 k-points, bands at 22 k-points) to 5.1 min (115 atoms, 44 k-points, bands at 22 k-points) on 16 vCPUs (AMD EPYC), summing to 9.4 min.", "r²SCAN single point with band energies (23 atoms, 36 k-points, bands at 1 k-point): 13 s on 4 vCPUs (AMD EPYC).", "HSE06 single point with band energies (23 atoms, 36 k-points, bands at 5 k-points): 43 s on 16 vCPUs (AMD EPYC).", "HSE06 single point, 2 runs (cell with vacuum): 7.0 min (46 atoms, 6 k-points) and 2.1 h (69 atoms, 8 k-points) on 16 vCPUs (AMD EPYC).", "Together these used 51 vCPU-hours.", "These runs were for 3 cuts of its faces together."]}}